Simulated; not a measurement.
{"molecule": "CoCp(CO)(OH2)", "what": "The cross section and rate for the ionisation of aqua(carbonyl)(cyclopentadienyl)cobalt by electrons, with its polarisability, in the gas", "formula": "C6H7CoO2", "ligands": {"Cp": "cyclopentadienyl", "CO": "carbonyl", "OH2": "aqua"}, "about": "Each species is calculated as one molecule in vacuum, in its lowest form found. Molecules are chosen to fill series, and some have never been made.", "series": ["The ions of MCp(CO)(OH2), in the gas", "The ions of CoCp(CO)L (L neutral), in the gas"], "method": {"structure": "The lowest form found of the neutral, a triplet, from starts that the learned potential OrbMol-v2 proposed. It was relaxed in ωB97X-D3(BJ), in PySCF.", "cross_section": "The binary-encounter-Bethe (BEB) model of Kim and Rudd (Phys. Rev. A 50, 3954), a formula with no fitted constant, on the binding and kinetic energies of Hartree–Fock orbitals from PySCF 2.15.1. Those are in def2-TZVP. The level with the largest share (72%) of the orbital that ωB97X-D3(BJ)'s ion lacks is moved to ωB97M-V's vertical ionisation energy, as is any that lies above that, and the others keep Hartree–Fock's energies, which are often too deep. The rates depend strongly on those levels, so they're rougher than the peak. It's the total over all the ions that a collision gives, but leaves out excitation followed by autoionisation. Orbitals of like energies are listed together. Atoms beyond Ne have that basis uncontracted, and SBKJC core potentials, after Huo and Kim (Chem. Phys. Lett. 319, 576). Ionisation from those cores is left out.", "on_G₀W₀'s_levels": "The same sum, on ωB97X-D3(BJ)'s orbitals in that basis, with their binding energies from PySCF's G₀W₀ (density-fitted, by analytic continuation), and with no level moved. Each estimates a band of the photoelectron spectrum, without spin–orbit coupling, though beyond about 20 eV a real band often breaks up into satellites. Levels that DFT puts deeper than 40 eV only keep DFT's energies, and are marked so. A level's make-up is Löwdin's, in the free atoms' orbitals. Each spin has levels of its own, which only roughly stand for the ion's multiplets.", "dipole_and_polarisability": "ωB97M-V without its VV10 term, in PySCF, with all electrons in x2c-TZVPPall and diffuse functions. The polarisability is the electronic part alone, from the dipole in small static fields."}, "checks_against_measurements": ["On 1 measured peak cross section of a transition metal's compound, BEB on Hartree–Fock's levels is off by 0.30 Å² (2.0%), but that is too few to judge. BEB on G₀W₀'s levels is off by 9.7%.", "The rates, and the cross sections away from the peak, aren't checked.", "On 23 measured first photoelectron bands of transition metals' compounds (mostly closed shells), G₀W₀ is off by a mean of 0.25 eV (2.6%) and at most 0.7 eV, which passes the limit of 5% that was set beforehand. Their deeper levels aren't checked.", "On 16 measured polarisabilities (of hydrides, halides, three metallocenes and OsO4), ωB97M-V is off by a mean of 0.31 Å³ (3.6%), which passes the limit of 6% that was set beforehand, as do its trends. It had no case like this one, so this counts as unchecked."], "doubts": ["Some of these results are doubtful; see the notes after them."], "vertical_ionisation_energy_eV": {"ωB97M-V": 6.71, "PBE0-D3(BJ)": 6.76, "r²SCAN-D4": 6.63, "B2GP-PLYP-D3(BJ)": 6.68}, "Hartree–Fock_orbitals_[binding_eV,kinetic_eV,electrons]": [[7.4, 116.1, 1], [7.6, 46.5, 1, "moved to the ionisation energy"], [8.0, 39.6, 1], [8.1, 48.8, 1], [8.5, 37.4, 1], [10.4, 149.3, 1], [11.7, 188.4, 1], [13.1, 100.9, 1], [13.7, 76.0, 1], [13.8, 54.0, 1], [13.9, 36.8, 2], [14.0, 30.4, 1], [14.1, 86.8, 2], [14.3, 124.8, 1], [14.6, 35.0, 2], [14.7, 113.1, 1], [14.9, 91.4, 1], [15.2, 132.8, 1], [15.5, 60.3, 1], [15.7, 102.0, 1], [16.3, 74.0, 1], [16.3, 93.0, 1], [16.7, 141.8, 1], [16.9, 53.5, 2], [17.4, 54.9, 1], [17.7, 54.7, 1], [17.8, 64.3, 1], [18.5, 126.7, 1], [18.8, 27.0, 1], [18.9, 37.2, 1], [19.7, 36.6, 4], [20.9, 50.4, 2], [21.3, 68.9, 2], [25.7, 41.6, 4], [31.4, 38.0, 2], [38.2, 71.5, 2], [40.1, 77.4, 2], [75.0, 113.2, 3], [83.6, 115.7, 3], [118.8, 59.8, 1], [126.0, 60.7, 1], [305.8, 435.9, 12], [561.1, 794.4, 4]], "BEB_cross_section_Å²": {"8 eV": 0.2, "10 eV": 1.05, "12 eV": 1.92, "15 eV": 3.26, "20 eV": 6.33, "30 eV": 11.7, "50 eV": 16.8, "70 eV": 18.4, "100 eV": 18.5, "200 eV": 15.7, "500 eV": 9.8, "1000 eV": 6.11}, "its_peak": {"eV": 86, "Å²": 18.6}, "BEB_rate_coefficient_for_Maxwellian_electrons_m³_per_s": {"kT = 2 eV": {"value": 1.1e-15, "with_the_methods'_highest_and_lowest_ionisation_energies": [1.1e-15, 1.1e-15]}, "kT = 3 eV": {"value": 5.8e-15, "with_the_methods'_highest_and_lowest_ionisation_energies": [5.7e-15, 5.9e-15]}, "kT = 5 eV": {"value": 2.8e-14, "with_the_methods'_highest_and_lowest_ionisation_energies": [2.8e-14, 2.8e-14]}, "kT = 10 eV": {"value": 1.3e-13, "with_the_methods'_highest_and_lowest_ionisation_energies": [1.3e-13, 1.3e-13]}}, "on_G₀W₀'s_levels": {"G₀W₀_levels_[binding_eV,kinetic_eV,electrons,make-up]": [[6.8, 92.9, 1, "67% C 2p, 21% Co 3d"], [7.0, 119.6, 1, "53% Co 3d, 37% C 2p"], [7.2, 152.1, 1, "71% Co 3d, 25% C 2p"], [7.4, 68.7, 1, "79% C 2p"], [7.9, 127.7, 1, "58% Co 3d, 34% C 2p"], [8.1, 119.2, 1, "53% Co 3d, 43% C 2p"], [8.5, 83.9, 1, "62% C 2p, 35% Co 3d"], [8.6, 185.1, 1, "84% Co 3d"], [9.0, 188.9, 2, "88% Co 3d"], [9.9, 137.1, 1, "53% Co 3d, 33% C 2p"], [10.1, 167.5, 1, "73% Co 3d, 21% C 2p"], [12.7, 37.7, 4, "78% C 2p"], [13.0, 45.2, 2, "53% C 2p, 38% O 2p"], [13.3, 36.3, 3, "69% C 2p, 24% H 1s"], [13.3, 45.5, 1, "66% C 2p, 22% H 1s"], [13.5, 50.5, 1, "54% O 2p, 33% C 2p"], [13.8, 63.4, 1, "55% O 2p, 27% C 2p"], [15.1, 56.7, 3, "57% O 2p, 26% C 2p"], [15.2, 69.9, 1, "44% O 2p, 22% C 2p"], [15.3, 54.6, 2, "66% O 2p, 30% C 2p"], [15.9, 54.9, 2, "64% O 2p"], [17.1, 27.7, 2, "56% C 2p, 30% H 1s"], [17.5, 36.8, 4, "48% C 2p, 25% C 2s"], [18.5, 68.4, 2, "48% O 2p, 23% C 2s"], [19.8, 49.9, 2, "69% O 2p, 28% H 1s"], [22.0, 42.1, 4, "55% C 2s, 30% C 2p"], [26.4, 38.6, 2, "64% C 2s, 25% C 2p"], [33.4, 71.9, 2, "70% O 2s, 25% H 1s"], [34.2, 78.5, 2, "58% O 2s"], [66.1, 113.5, 3, "100% Co 3p", "DFT's"], [69.1, 114.8, 3, "99% Co 3p", "DFT's"], [104.2, 59.8, 1, "98% Co 3s", "DFT's"], [107.0, 60.2, 1, "98% Co 3s", "DFT's"], [279.8, 435.4, 12, "99% C 1s", "DFT's"], [524.6, 793.8, 4, "100% O 1s", "DFT's"]], "BEB_cross_section_Å²": {"8 eV": 0.22, "10 eV": 1.04, "12 eV": 1.97, "15 eV": 3.87, "20 eV": 7.96, "30 eV": 14.4, "50 eV": 20.3, "70 eV": 22.0, "100 eV": 22.1, "200 eV": 18.7, "500 eV": 11.7, "1000 eV": 7.28}, "its_peak": {"eV": 85, "Å²": 22.3}, "BEB_rate_coefficient_for_Maxwellian_electrons_m³_per_s": {"kT = 2 eV": 1.2e-15, "kT = 3 eV": 6.5e-15, "kT = 5 eV": 3.3e-14, "kT = 10 eV": 1.5e-13}, "agreement": "Its first level, at 6.77 eV, is 1% above ωB97M-V's vertical ionisation energy without its spin–orbit shift. Its peak is 20% above that on Hartree–Fock's levels, and its rate at kT = 3 eV is 13% above theirs."}, "in_ωB97M-V": {"dipole_moment_D": 3.7, "mean_polarisability_Å³": 15.8}, "atoms_in_ωB97X-D3(BJ)_Å": "Co 0.000 0.000 0.000; C 0.111 -1.364 1.805; C -0.497 -2.079 0.734; C 0.426 -2.127 -0.346; C 1.623 -1.462 0.065; C 1.419 -0.984 1.394; H -0.342 -1.151 2.774; H -1.501 -2.503 0.736; H 0.263 -2.618 -1.306; H 2.540 -1.380 -0.520; H 2.146 -0.446 2.004; C -1.596 0.845 0.156; O -2.654 1.236 0.358; O 1.330 1.647 -0.767; H 1.098 2.508 -0.396; H 2.208 1.440 -0.421", "notes_on_the_results": {"doubts": ["The methods disagree on the spin of CoCp(CO)(OH2): the singlet is lower in B2GP-PLYP-D3(BJ), by up to 0.37 eV. The relaxed CoCp(CO)(OH2) is taken as the triplet in every method.", "In the reference determinant of B2GP-PLYP-D3(BJ), CoCp(CO)(OH2) is a mixture of spins (⟨S²⟩ is 2.46, against 2.00 for a pure triplet), which makes B2GP-PLYP-D3(BJ) less sure.", "In ωB97M-V, CoCp(CO)(OH2)⁺ at the neutral's structure is a mixture of spins (⟨S²⟩ is 0.94, against 0.75 for a pure doublet), and no energy is corrected for that."]}, "run_times": ["ωB97X-D3(BJ) relaxations of a neutral species, with its vibrations, and its single points in four functionals and with spin–orbit coupling, and its ions at that structure, its Hartree–Fock orbitals and its dipole in small fields, in PySCF (16 atoms): 2,874 s on 8 vCPUs (AMD EPYC).", "ωB97X-D3(BJ) single points of a neutral and its cation, with the neutral's Hartree–Fock orbitals and G0W0 levels, in PySCF (16 atoms): 382 s on 8 vCPUs (AMD EPYC)."]}